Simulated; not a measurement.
{"formula": "Ra2YbB6O12", "space_group": "R-3", "property": "orbital make-up of the electronic states", "method": {"name": "r²SCAN, with Löwdin's projections of the states", "program": "our DFT code", "known_error": "In our tests on 61 crystals, our DFT code and VASP agreed within 0.05 eV on a centre and 1 point on a share nine times in ten, but another choice of orbitals often changes a share by 10 to 60% of itself, and typically moves a centre by 0.1 eV, or by 0.3 for an early metal's d and 0.7 for a metal's p."}, "notes": ["Our DFT code projects the states on free atoms' orbitals, made orthogonal by Löwdin's method, and our own script averages over energy, so counts and shares are approximate.", "A shell's centre is the mean energy of the middle 80% of its filled states, over all its element's atoms, and its marks are the means around their 10% and 90% points. Its count includes its share of the bonds, so a formally empty shell has one too.", "Energies are from the Fermi level, and states are counted down to −12 eV. A shell may have gaps between its marks, so its centre is a mean and needn't be a level. Weight in a distant band can pull a mark far out, and the centre too.", "Densities of states are of both spins, and are converged to about 5%, except beside narrow peaks and in dips. Those at the Fermi level are averaged over about 0.1 eV, so beside a steep edge they take in its tail.", "The rest of the states lies in shells that aren't named, such as most elements' outer s, or in no orbital, as between the atoms. Most metals' empty p shells aren't projected on, so their neighbours' counts and shares take in part of that weight.", "The empty d shell of Ra is projected on for the shares, and not for the counts.", "The d shells of Ra and Yb are wide enough to take in part of the neighbours' states, so their weight in the filled states and at the Fermi level can be too high.", "These states are calculated without spin–orbit coupling, which would split Yb 4f.", "The remaining notes are on the crystal's structure and ground state.", "Nearly all the compounds of Ra from which the hull is built are copies of like elements' compounds, so a missing competing phase is likelier than usual.", "r²SCAN binds trivalent Yb too weakly, by about 0.6 eV for each Yb atom beyond its usual error, and divalent YbCl₂ by 0.4, in our tests against measurement."], "caution": "Some of these results are doubtful; see the notes after them.", "structure": {"cell": {"a": 7.296, "c": 17.772}, "sites": [["Ra", "6c", 0, 0, 0.2119], ["Yb", "3a", 0, 0, 0], ["B", "18f", 0.0498, 0.216, 0.5845], ["O", "18f", 0.01, 0.7573, 0.086], ["O", "18f", 0.0475, 0.2082, 0.4137]], "relaxed_in": "r²SCAN", "starting_structure": "a guess, made by putting other elements into another crystal's structure, with its cell estimated from like compounds, by learned potentials and a fit to DFT's volumes"}, "values": {"filled_shells": {"Yb 5d": {"electrons_per_atom": 0.8, "centre_eV": -7.81, "lower_mark_eV": -9.5, "upper_mark_eV": -6.1}, "Yb 4f": {"electrons_per_atom": 13.9, "centre_eV": -0.07, "lower_mark_eV": -0.1, "upper_mark_eV": 0.0}, "B 2p": {"electrons_per_atom": 0.8, "centre_eV": -9.13, "lower_mark_eV": -10.9, "upper_mark_eV": -7.0}, "O 2p": {"electrons_per_atom": 4.2, "centre_eV": -7.55, "lower_mark_eV": -9.9, "upper_mark_eV": -6.1}}, "states_at_the_fermi_level_per_eV_per_atom": null, "mean_states_per_eV_per_atom_in_ranges_from_the_fermi_level": {"−1.5 to 0 eV": 0.44, "−0.3 to 0 eV": 2.22, "0 to 0.3 eV": 0.022, "0 to 1.5 eV": 0.11}, "shares_at_the_fermi_level_percent": {"Yb 4f": 98, "O 2p": 1, "the rest": 1}, "states_at_the_fermi_level_per_eV_per_atom_of_its_element": null}, "ground_state": {"method": "r²SCAN", "program": "our DFT code", "energy_above_hull_meV_per_atom": 0, "magnetic_order": "none"}, "notes_on_the_results": {"notes": ["What a shell has below the lowest energy that is counted, as in the 2s bands of N, O and F, is left out, so its count can be short. That limit may run through a band here, so the marks and centres of B 2p may depend on it.", "No value is given for the states at the Fermi level, since the states vary too steeply with energy there for an average to describe them.", "Within 1.5 eV of the Fermi level the density of states, per eV and atom and averaged over about 0.1 eV, is highest (3.41) at −0.05 eV. It stays above half of that from −0.18 to +0.03 eV. Unaveraged, it is under 0.002, as in a gap or a very light band, from about −5.55 to −0.15 eV.", "The remaining notes are on the crystal's structure and ground state.", "r²SCAN puts ytterbium's filled 4f states too high, which often closes a gap. In that functional the crystal's electrons nearly fill whole bands, so the real one may well be a semiconductor."]}, "run_times": {"this_property": ["Our DFT code, r²SCAN single point with density of states, 2 runs (21 atoms, 6×6×6 k-mesh, 11×11×11 k-mesh for the density of states): 35 to 71 s each on 16 vCPUs.", "Of these, the runs added for the analysis of the shells (methods run: r²SCAN) used 19 vCPU-minutes.", "Of these, the runs added for the analysis of the Fermi level (methods run: r²SCAN) used 9.3 vCPU-minutes.", "A calculation may also rest on runs that weren't added for it."]}}